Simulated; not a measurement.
{"fragment": "CH3N(CH2)CH3", "formula": "C3H8N", "face": "Rh(111)", "about": "Part of a network of reactions for the thermal atomic layer deposition of Rh on itself. The slab was cut from the crystal at rev-vdW-DF2's lattice (a = 3.811 Å), and is 6.6 Å thick, with its lowest 50% of atoms held. In rev-vdW-DF2's tests of this slab with Cl, CO and an adatom, a finer k-mesh than the energies' moved an energy of adsorption by up to 0.01 eV (0.6%), a wider cell (where the site was the same) by 0.04 eV (2.1%), and more held layers by 0.06 eV (3.0%), where the percentages are of those energies' mean size. The clean slab has no moment in rev-vdW-DF2, but r²SCAN+rVV10 has a magnetic state that is 3 meV an atom lower, which isn't used.", "method": "Plane-wave PAW DFT. rev-vdW-DF2 made the structures and vibrations, from starts that learned potentials proposed, and r²SCAN+rVV10, optB88-vdW and RPBE are single points on those structures. optB88-vdW is close kin to rev-vdW-DF2, so their agreement shows little, and RPBE has no dispersion, so it binds large fragments too weakly. A star marks what is adsorbed. Each fragment is alone in its cell on a clean face, where a film that grows is crowded and rough. Energies are electronic, with no zero-point energy unless they say so. The slab is Rh64, with its lowest 32 atoms held, in a cell of 1.01 nm² by 22.5 Å, with a dipole correction. Its k-mesh is 2×2 shifted for structures and 3×3 shifted for energies, which are extrapolated from a Gaussian smearing of 0.2 eV. Each energy had a search for lower electronic states. rev-vdW-DF2's also tested for a magnet, and the other methods have spin only where it found one. Free molecules and solids were relaxed in rev-vdW-DF2 too, in cells and meshes of their own, and each method has one cutoff for them and the slab. Atoms count as bonded within 1.22 times the sum of their covalent radii plus 0.1 Å, and hollows of different stacking aren't told apart. Wavenumbers are with the slab held still, so by the reduced mass the stretch of a bond to one of its atoms is too low, by up to about half where that atom is much the lighter.", "search": "The learned potential PET-MAD relaxed 112 starts, which were made by docking it at random sites. It then tried 64 changes to the lowest. Another learned potential relaxed 144 more starts. DFT relaxed 3 of the proposed structures.", "known_errors": ["Against 9 binding energies of H, O and small molecules on Ru, Rh and Ir, derived from measurements, the mean absolute error was 0.33 eV (29% of the mean size) in rev-vdW-DF2, 0.49 (43%) in r²SCAN+rVV10, 0.33 (29%) in optB88-vdW and 0.29 (25%) in RPBE. In rev-vdW-DF2, all of them were too strong. RPBE's error is mostly that of NH₃ and two alkanes, which it binds too weakly or not at all. In rev-vdW-DF2, 7 differences between them of over 0.2 eV (0.61 on average) were 25% off, and 100% had the right sign. So rev-vdW-DF2 missed our pass mark (0.2 eV and 25%, with differences under 50% off and 85% right in sign). Trends between faces are barely tested. No measured case had a halogen, a precursor or a large ligand, or was on Mo or a compound.", "A random 75 early fragments were searched again, about three times as hard and from another seed. In rev-vdW-DF2 that found a state over 0.1 eV lower (3% of a mean formation energy) in 6 of them, by at most 0.8 eV. The larger ones among them had had about 50 to 65 starts on PET-MAD, where later ones have 112."], "formation_energy_eV": {"reaction": "3 CH4(g) + NH3(g) → CH3N(CH2)CH3* + 3.5 H2(g)", "rev-vdW-DF2": 1.65, "r²SCAN+rVV10": 1.77, "optB88-vdW": 1.6, "RPBE": 3.43, "range": "1.83 eV, 87% of their mean size (0.17 eV without RPBE)", "signs": "agree"}, "in_rev-vdW-DF2": {"bonded": "C to 1 Rh; N to 1 Rh", "bonds_to_the_slab_Å": {"C1–Rh(s)": [2.08], "N4–Rh(s)": [2.16]}, "own_bonds_Å": {"C1–N4": 1.48, "N4–C5": 1.48, "N4–C9": 1.48}, "bader_charge_e": 0.03, "bader_charges_e": {"C1": 0.15, "N4": -0.91, "C5": 0.29, "C9": 0.29}, "work_function_eV": {"clean": 5.43, "with_it": 4.32}, "d_band_centre_of_the_bonded_atoms_when_clean_eV": -1.77, "largest_move_of_a_slab_atom_Å": 0.13, "wavenumbers_cm-1": "57 91 118 220 220 285 309 386 427 445 574 617 782 937 978 1059 1067 1075 1148 1212 1234 1374 1389 1407 1411 1420 1430 1436 2891 2895 2945 2960 2966 3016 3020 3022", "poses_and_their_eV_above_it_on_the_structures_mesh": [["C to 1 Rh; N to 1 Rh", 0.0], ["C to 1 Rh", 0.44]], "structure_Å": "C1 0.00 0.00 2.11; H2 0.54 -0.83 2.59; H3 -1.00 0.13 2.55; N4 0.78 1.26 2.22; C5 2.07 1.04 2.92; H6 2.62 0.22 2.43; H7 2.67 1.96 2.87; H8 1.87 0.78 3.98; C9 0.02 2.32 2.93; H10 0.59 3.26 2.89; H11 -0.13 2.01 3.98; H12 -0.95 2.46 2.44; Rh(s) -0.27 -0.56 0.12; Rh(s) 1.07 1.73 0.13"}, "run_times": ["a search for a fragment's poses with the learned potential PET-MAD (76 atoms): 596 s on 16 vCPUs (AMD EPYC).", "relaxations with a learned potential, and not DFT (76 atoms): 14 s on one shared H100.", "rev-vdW-DF2 relaxation of a slab, 4 runs (64 to 76 atoms): 27 to 175 s each on 16 vCPUs (AMD EPYC, Intel Xeon).", "rev-vdW-DF2 single point on a slab, with a search for lower electronic states, 3 runs (64 to 76 atoms): 21 to 279 s each on 16 vCPUs (AMD EPYC).", "r²SCAN+rVV10 single point on a slab, with a search for lower electronic states, 2 runs (64 to 76 atoms): 103 to 153 s each on 16 vCPUs (AMD EPYC).", "optB88-vdW single point on a slab, with a search for lower electronic states, 2 runs (64 to 76 atoms): 43 s each on 16 vCPUs (AMD EPYC).", "RPBE single point on a slab, with a search for lower electronic states, 2 runs (64 to 76 atoms): 26 to 41 s each on 16 vCPUs (AMD EPYC).", "rev-vdW-DF2 force constants of an adsorbate by finite differences in the DFT code, 2 runs (76 atoms): 483 to 1,042 s each on 16 vCPUs (AMD EPYC, Intel Xeon)."]}